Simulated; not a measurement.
{"formula": "C14H11DyN2O11", "space_group": "P-1", "property": "Bader charges", "method": {"name": "r²SCAN+rVV10, with Bader's analysis of the density", "program": "our DFT code", "known_error": "In our tests on ten compounds of lanthanides with 4f in the core, our DFT code's charge on the lanthanide was 0.03 to 0.08 e higher than VASP's, and no other element's differed by more."}, "notes": ["Sites are numbered by element in the order of the structure's list, and are given only where an element's atoms differ by 0.05 e or more.", "A Bader charge is not an oxidation state: in a salt it's usually smaller, and in an alloy it also counts how the atoms share the space.", "Our own script averages the atoms' charges, and gives any maximum of the density on a bond between two like atoms of a non-metal or metalloid to those atoms.", "The remaining notes are on the crystal's structure and ground state.", "Dy is calculated as trivalent, with its 4f electrons held in the core, so their moment and levels are left out. Its PAW file is pslibrary's, regenerated with an added f projector that was set by agreement with VASP.", "The gap in r²SCAN+rVV10 is usually too narrow, but the 4f levels that are left out, above all Pr's and Tb's, can really lie inside a wide gap, and make the real one narrower still."], "structure": {"cell": {"a": 9.124, "b": 9.067, "c": 9.133, "alpha": 87.92, "beta": 86.56, "gamma": 86.32}, "sites": [["N", "2i", 0.1236, 0.3664, 0.2707], ["N", "2i", 0.1685, 0.6238, 0.1493], ["H", "2i", 0.023, 0.9403, 0.5872], ["H", "2i", 0.1033, 0.038, 0.8142], ["H", "2i", 0.1561, 0.9898, 0.0784], ["H", "2i", 0.25, 0.8029, 0.6745], ["H", "2i", 0.3019, 0.1937, 0.9459], ["H", "2i", 0.3289, 0.4874, 0.4639], ["H", "2i", 0.3969, 0.1234, 0.0628], ["H", "2i", 0.4081, 0.18, 0.6705], ["H", "2i", 0.3959, 0.6357, 0.4027], ["H", "2i", 0.3907, 0.8996, 0.4367], ["H", "2i", 0.5068, 0.8056, 0.5334], ["Dy", "2i", 0.3686, 0.4175, 0.1492], ["C", "2i", -0.0013, 0.5511, 0.7595], ["C", "2i", 0.0182, 0.8321, 0.6399], ["C", "2i", 0.0252, 0.1324, 0.8263], ["C", "2i", 0.0309, 0.6054, 0.2018], ["C", "2i", 0.0689, 0.271, 0.7785], ["C", "2i", 0.1162, 0.8837, 0.1143], ["C", "2i", 0.1153, 0.2304, 0.3297], ["C", "2i", 0.1363, 0.6137, 0.7494], ["C", "2i", 0.144, 0.7549, 0.6856], ["C", "2i", 0.2103, 0.7576, 0.1063], ["C", "2i", 0.2137, 0.2777, 0.6952], ["C", "2i", 0.2598, 0.1511, 0.3653], ["C", "2i", 0.2724, 0.5463, 0.8166], ["C", "2i", 0.3647, 0.7642, 0.0397], ["O", "2i", 0.2323, 0.3631, 0.5905], ["O", "2i", 0.2547, 0.4536, 0.9211], ["O", "2i", 0.2553, 0.03, 0.4336], ["O", "2i", 0.3062, 0.1861, 0.052], ["O", "2i", 0.3138, 0.1783, 0.7401], ["O", "2i", 0.3576, 0.5429, 0.375], ["O", "2i", 0.3754, 0.217, 0.3254], ["O", "2i", 0.3926, 0.5945, 0.7688], ["O", "2i", 0.4001, 0.8789, 0.9743], ["O", "2i", 0.4475, 0.6442, 0.0525], ["O", "2i", 0.4622, 0.8117, 0.4371]], "relaxed_in": "r²SCAN+rVV10", "starting_structure": "a measured one from the Crystallography Open Database"}, "values": {"mean_charges_e": {"N": -1.32, "H": 0.45, "Dy": 2.3, "C": 0.66, "O": -1.26}, "charges_of_unlike_sites_e": {"H1": 0.11, "H2": 0.1, "H3": 0.14, "H4": 0.12, "H5": 0.62, "H6": 0.64, "H7": 0.64, "H8": 0.67, "H9": 0.64, "H10": 0.65, "H11": 0.64, "C1": 0.58, "C2": 0.0, "C3": -0.02, "C4": 0.61, "C5": 0.0, "C6": -0.01, "C7": 0.56, "C8": 0.0, "C9": -0.02, "C10": 0.55, "C11": 1.72, "C12": 1.77, "C13": 1.77, "C14": 1.74, "O1": -1.24, "O2": -1.28, "O3": -1.26, "O4": -1.24, "O5": -1.24, "O6": -1.27, "O7": -1.28, "O8": -1.27, "O9": -1.24, "O10": -1.3, "O11": -1.27}, "mean_basin_volumes_Å3": {"N": 12.4, "H": 3.2, "Dy": 12.8, "C": 8.4, "O": 16.0}}, "ground_state": {"method": "r²SCAN+rVV10", "program": "our DFT code", "energy_above_hull_meV_per_atom": 159, "magnetic_order_without_4f_moments": "none"}, "notes_on_the_results": {"notes": ["The basins leave out 3% of the cell, where the density is under 0.001 electrons per bohr³.", "The remaining notes are on the crystal's structure and ground state.", "Its volume ends 5% smaller than in the measured structure from which it began. The calculation leaves out thermal and zero-point expansion."]}, "run_times": {"this_property": ["Our DFT code, r²SCAN+rVV10 single point with Bader charges (78 atoms, 48 k-points): 73 s on 16 vCPUs (AMD EPYC)."]}}